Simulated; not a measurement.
{"formula": "TlScSn2Cl8", "space_group": "P-1", "property": "orbital make-up of the electronic states", "method": {"name": "r²SCAN+rVV10, with Löwdin's projections of the states", "program": "our DFT code", "known_error": "In our tests on 61 crystals, our DFT code and VASP agreed within 0.05 eV on a centre and 1 point on a share nine times in ten, but another choice of orbitals often changes a share by 10 to 60% of itself, and typically moves a centre by 0.1 eV, or by 0.3 for an early metal's d and 0.7 for a metal's p."}, "notes": ["Our DFT code projects the states on free atoms' orbitals, made orthogonal by Löwdin's method, and our own script averages over energy, so counts and shares are approximate.", "A shell's centre is the mean energy of the middle 80% of its filled states, over all its element's atoms, and its marks are the means around their 10% and 90% points. Its count includes its share of the bonds, so a formally empty shell has one too.", "Energies are from the valence-band top, and states are counted down to −17 eV. A shell may have gaps between its marks, so its centre is a mean and needn't be a level. Weight in a distant band can pull a mark far out, and the centre too.", "The shares of the highest filled and the lowest empty state are means over any states that are degenerate with them. Those within 0.3 eV can differ, since a flatter band nearby can outweigh that state.", "The rest of the states lies in shells that aren't named, such as most elements' outer s, or in no orbital, as between the atoms. Most metals' empty p shells aren't projected on, so their neighbours' counts and shares take in part of that weight.", "The d shell of Sc is wide enough to take in part of the neighbours' states, so its weight in the filled states can be too high.", "These states are calculated without spin–orbit coupling, which would split Sn 5p and Tl 6p.", "The remaining notes are on the crystal's structure and ground state.", "The gap of a halide in r²SCAN+rVV10 is typically 25 to 35% too narrow, by our tests."], "caution": "The crystal's structure or ground state is in some doubt; see the notes after the results.", "values": {"filled_shells": {"Tl 6s": {"electrons_per_atom": 2.0, "centre_eV": -3.14, "lower_mark_eV": -4.7, "upper_mark_eV": -0.7}, "Tl 6p": {"electrons_per_atom": 0.7, "centre_eV": null, "lower_mark_eV": null, "upper_mark_eV": -1.6}, "Sc 3d": {"electrons_per_atom": 1.5, "centre_eV": null, "lower_mark_eV": null, "upper_mark_eV": -1.4}, "Sn 5s": {"electrons_per_atom": 1.9, "centre_eV": -4.37, "lower_mark_eV": -7.4, "upper_mark_eV": -0.4}, "Sn 5p": {"electrons_per_atom": 1.3, "centre_eV": null, "lower_mark_eV": null, "upper_mark_eV": -1.0}, "Cl 3p": {"electrons_per_atom": 5.4, "centre_eV": -2.29, "lower_mark_eV": -4.0, "upper_mark_eV": -1.0}}, "shares_within_0.3_eV_of_the_valence_band_top_percent": {"Cl 3p": 60, "Sn 5s": 26, "Sn 5p": 7, "Tl 6s": 4, "Sc 3d": 2, "the rest": 1}, "shares_within_0.3_eV_of_the_conduction_band_bottom_percent": {"Sc 3d": 74, "Sn 5p": 14, "Cl 3p": 7, "Tl 6p": 2, "the rest": 4}, "shares_of_the_highest_filled_state_percent": {"Cl 3p": 65, "Sn 5s": 23, "Tl 6s": 7, "Sn 5p": 4, "the rest": 1}, "shares_of_the_lowest_empty_state_percent": {"Sc 3d": 53, "Sn 5p": 32, "Cl 3p": 5, "Tl 6p": 2, "the rest": 7}}, "structure": {"cell": {"a": 5.988, "b": 6.92, "c": 8.146, "alpha": 92.56, "beta": 105.58, "gamma": 93.44}, "sites": [["Tl", "1a", 0, 0, 0], ["Sc", "1b", 0, 0, 0.5], ["Sn", "2i", 0.5311, 0.5767, 0.2652], ["Cl", "2i", 0.2075, 0.2224, 0.3564], ["Cl", "2i", 0.1549, 0.7192, 0.3787], ["Cl", "2i", 0.3498, 0.0509, 0.7628], ["Cl", "2i", 0.2472, 0.596, -0.0299]], "relaxed_in": "r²SCAN+rVV10", "starting_structure": "a calculated one from the Alexandria database"}, "ground_state": {"method": "r²SCAN+rVV10", "program": "our DFT code", "energy_above_hull_meV_per_atom": 35, "magnetic_order": "none"}, "notes_on_the_results": {"notes": ["Part of Tl 6p lies far down, among the s bands, which pull its lower mark down to −14.9 eV, and can pull its centre too, which comes out at −5.55 eV, so neither is given as a value.", "Part of Sc 3d lies far down, among the s bands, which pull its lower mark down to −11.7 eV, and can pull its centre too, which comes out at −3.41 eV, so neither is given as a value.", "Part of Sn 5p lies far down, among the s bands, which pull its lower mark down to −14.7 eV, and can pull its centre too, which comes out at −4.55 eV, so neither is given as a value.", "The remaining notes are on the crystal's structure and ground state.", "The crystal's relaxation moved far from the starting structure."]}, "run_times": {"this_property": ["Our DFT code, r²SCAN+rVV10 single point with density of states (12 atoms, 80 k-points, 560-point k-mesh for the density of states): 70 s on 16 vCPUs (Intel Xeon)."]}}